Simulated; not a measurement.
{"series": "In through openings in graphene", "what_changes": "the opening", "about": "These values are gathered from the members' own records, and the series may have further members that aren't given here. A pair of members is compared in the methods that have both. The methods disagree on it if two put it in opposite orders, each by more than any stated margin, and it's otherwise too close to tell if one is within that margin. Signs are counted likewise. A percentage is null where the mean size is within the margin. Agreement between methods doesn't show that they're right.", "quantities": [{"quantity": "the barrier for one neutral atom to pass through, from where it lands on the upper face (0 where it falls into the opening; a low one can hide a deep trap, as it leaves out the energy to get away), in eV", "methods_and_checks": ["Plane-wave PAW DFT in our DFT code, on a neutral, free-standing sheet. r²SCAN+rVV10 (in TaS₂ and NbS₂, rev-vdW-DF2) relaxed the minima and paths, which the learned potential PET-MAD-S 1.6 proposed, and the other functionals are single points at its structures. The barriers are unchecked, as we found no measured one for a metal's passage through a known opening. Against related measurements, mostly on supported sheets or bulk crystals, r²SCAN+rVV10 missed two of our marks. Taking a top under the free atom's energy plus 0.3 eV as passable, it gave 4 of 5 reported outcomes (3 of them inferred with DFT's help), but not the only one that was blocked, Au at bilayer silica. For K on graphene it gave a binding 46% (0.46 eV) stronger, and a height just over 7% lower, than those on graphite, against marks of 25% and 7%. It met our marks on 6 bond lengths in graphene's holes (1.2% off on average; 4 are EXAFS fits of N-doped carbon powders) and on adatoms' sites and magnetism (5 of 6 right, but not Co's site). The search can miss a lower path or minimum. A second one, with other random starts and twice the effort, moved 5 of 58 random cases' barriers by over 0.1 eV: one down by 0.4 eV (53%), and four up by 8 to 14%. Another learned potential led DFT to a barrier over 0.1 eV lower in 2 of 27 (by 4 to 5%), and to such a deeper minimum in 1 of 28 (by 7% of its binding). Cells about twice as large moved 10 barriers by 0.05 eV on average (1.5% of their mean, but 45% of the smallest), and their binding energies by up to 7%, though the cases that depend most on the k-mesh weren't among them. In 4 cases VASP, on the same structures, differed by up to 0.02 eV in the barrier (at most 8%) and up to 0.13 eV in the binding energy (29% of that one)."], "members": [{"member": "a 21.8° tilt boundary of pentagons and heptagons", "r²SCAN+rVV10": 8.96, "HSE06+rVV10": 9.43, "rev-vdW-DF2": 8.93, "RPBE": 8.63}, {"member": "no defect", "note": "The finer k-mesh moved r²SCAN+rVV10's binding energy from 0.74 to 0.94 eV, so it probably depends on the cell's size too.", "r²SCAN+rVV10": 11.9, "HSE06+rVV10": 12.29, "rev-vdW-DF2": 11.85, "RPBE": 11.73}, {"member": "a single C vacancy", "r²SCAN+rVV10": 4.0, "HSE06+rVV10": 3.73, "rev-vdW-DF2": 4.33, "RPBE": 4.6}, {"member": "a single C vacancy whose 3 rim atoms are replaced by N", "r²SCAN+rVV10": 5.13, "HSE06+rVV10": 5.29, "rev-vdW-DF2": 5.28, "RPBE": 5.22}, {"member": "a divacancy", "note": "A trap lies on the path, out of which the atom has to climb about 1.0 eV in r²SCAN+rVV10, more than the barrier from above. In r²SCAN+rVV10 the opening holds the atom 1.5 eV more tightly than the perfect sheet does, so getting away costs more than passing.", "r²SCAN+rVV10": 0.5, "HSE06+rVV10": 0.83, "rev-vdW-DF2": 0.9, "RPBE": 1.2}, {"member": "a divacancy rebuilt as three pentagons and three heptagons", "r²SCAN+rVV10": 7.19, "HSE06+rVV10": 7.33, "rev-vdW-DF2": 7.4, "RPBE": 7.57}, {"member": "a divacancy whose 4 rim atoms are replaced by N", "note": "In r²SCAN+rVV10 the opening holds the atom 3.1 eV more tightly than the perfect sheet does, so getting away costs more than passing.", "r²SCAN+rVV10": 1.24, "HSE06+rVV10": 1.01, "rev-vdW-DF2": 1.44, "RPBE": 1.66}, {"member": "a divacancy whose 4 rim atoms are replaced by N and O in turn", "r²SCAN+rVV10": 2.26, "HSE06+rVV10": 2.48, "rev-vdW-DF2": 2.3, "RPBE": 2.1}, {"member": "a divacancy whose 4 rim atoms are replaced by O", "r²SCAN+rVV10": 2.83, "HSE06+rVV10": 3.0, "rev-vdW-DF2": 2.98, "RPBE": 2.9}, {"member": "a divacancy whose 4 rim atoms each carry one H", "r²SCAN+rVV10": 3.38, "HSE06+rVV10": 3.43, "rev-vdW-DF2": 3.42, "RPBE": 3.25}, {"member": "a trivacancy", "note": "A trap lies on the path, out of which the atom has to climb about 0.8 eV in r²SCAN+rVV10, more than the barrier from above. In r²SCAN+rVV10 the opening holds the atom 2.4 eV more tightly than the perfect sheet does, so getting away costs more than passing.", "r²SCAN+rVV10": 0.51, "HSE06+rVV10": 0.63, "rev-vdW-DF2": 0.77, "RPBE": 0.92}, {"member": "a four-atom hole (one C and its three neighbours) whose 6 rim atoms each carry one H", "r²SCAN+rVV10": 2.38, "HSE06+rVV10": 2.48, "rev-vdW-DF2": 2.27, "RPBE": 2.25}, {"member": "a six-atom hole (one ring)", "note": "From above the atom relaxes as far as it does from below, so no barrier was found on the way in. What holds it back is the depth of its minimum. In r²SCAN+rVV10 the opening holds the atom 4.2 eV more tightly than the perfect sheet does, so getting away costs more than passing.", "r²SCAN+rVV10": 0.0}, {"member": "a six-atom hole (one ring) whose 6 rim atoms are replaced by N", "note": "In r²SCAN+rVV10 the opening holds the atom 3.0 eV more tightly than the perfect sheet does, so getting away costs more than passing.", "r²SCAN+rVV10": 0.31, "HSE06+rVV10": 0.23, "rev-vdW-DF2": 0.3, "RPBE": 0.39}, {"member": "a six-atom hole (one ring) whose 6 rim atoms are replaced by O", "note": "In r²SCAN+rVV10 the opening holds the atom 0.3 eV more tightly than the perfect sheet does, so getting away costs more than passing.", "r²SCAN+rVV10": 0.01, "HSE06+rVV10": 0.0, "rev-vdW-DF2": 0.01, "RPBE": 0.04}, {"member": "a six-atom hole (one ring) whose 6 rim atoms each carry one F", "note": "A trap lies on the path, out of which the atom has to climb about 0.9 eV in r²SCAN+rVV10, more than the barrier from above. The finer k-mesh moved r²SCAN+rVV10's barrier from 0.47 to 0.56 eV, so it probably depends on the cell's size too.", "r²SCAN+rVV10": 0.56, "HSE06+rVV10": 0.73, "rev-vdW-DF2": 0.64, "RPBE": 0.61}, {"member": "a six-atom hole (one ring) whose 6 rim atoms each carry one H", "r²SCAN+rVV10": 2.34, "HSE06+rVV10": 2.5, "rev-vdW-DF2": 2.29, "RPBE": 2.33}], "agreement": {"margin": 0.1, "all methods": {"on_each_member's_sign": {"agree": 15, "disagree": 0, "too_close_to_tell": 1}, "on_each_pair's_order": {"agree": 114, "disagree": 0, "too_close_to_tell": 6}}, "HSE06+rVV10 against r²SCAN+rVV10": {"on_each_member's_sign": {"agree": 15, "disagree": 0, "too_close_to_tell": 1}, "on_each_pair's_order": {"agree": 114, "disagree": 0, "too_close_to_tell": 6}, "mean_difference": 0.118, "mean_absolute_difference_as_percent_of_the_mean_size": 5.7, "mean_absolute_difference_in_changes_between_members_as_percent_of_their_mean_size": 6.1}, "rev-vdW-DF2 against r²SCAN+rVV10": {"on_each_member's_sign": {"agree": 15, "disagree": 0, "too_close_to_tell": 1}, "on_each_pair's_order": {"agree": 114, "disagree": 0, "too_close_to_tell": 6}, "mean_difference": 0.101, "mean_absolute_difference_as_percent_of_the_mean_size": 3.9, "mean_absolute_difference_in_changes_between_members_as_percent_of_their_mean_size": 4.7}, "RPBE against r²SCAN+rVV10": {"on_each_member's_sign": {"agree": 15, "disagree": 0, "too_close_to_tell": 1}, "on_each_pair's_order": {"agree": 115, "disagree": 0, "too_close_to_tell": 5}, "mean_difference": 0.119, "mean_absolute_difference_as_percent_of_the_mean_size": 7.0, "mean_absolute_difference_in_changes_between_members_as_percent_of_their_mean_size": 9.3}}}, {"quantity": "the atom's binding energy in the deepest minimum that was found at the opening with the sheet's atoms in their places, from the free atom (positive where it binds), in eV", "methods_and_checks": ["Plane-wave PAW DFT in our DFT code, on a neutral, free-standing sheet. r²SCAN+rVV10 (in TaS₂ and NbS₂, rev-vdW-DF2) relaxed the minima and paths, which the learned potential PET-MAD-S 1.6 proposed, and the other functionals are single points at its structures. The barriers are unchecked, as we found no measured one for a metal's passage through a known opening. Against related measurements, mostly on supported sheets or bulk crystals, r²SCAN+rVV10 missed two of our marks. Taking a top under the free atom's energy plus 0.3 eV as passable, it gave 4 of 5 reported outcomes (3 of them inferred with DFT's help), but not the only one that was blocked, Au at bilayer silica. For K on graphene it gave a binding 46% (0.46 eV) stronger, and a height just over 7% lower, than those on graphite, against marks of 25% and 7%. It met our marks on 6 bond lengths in graphene's holes (1.2% off on average; 4 are EXAFS fits of N-doped carbon powders) and on adatoms' sites and magnetism (5 of 6 right, but not Co's site). The search can miss a lower path or minimum. A second one, with other random starts and twice the effort, moved 5 of 58 random cases' barriers by over 0.1 eV: one down by 0.4 eV (53%), and four up by 8 to 14%. Another learned potential led DFT to a barrier over 0.1 eV lower in 2 of 27 (by 4 to 5%), and to such a deeper minimum in 1 of 28 (by 7% of its binding). Cells about twice as large moved 10 barriers by 0.05 eV on average (1.5% of their mean, but 45% of the smallest), and their binding energies by up to 7%, though the cases that depend most on the k-mesh weren't among them. In 4 cases VASP, on the same structures, differed by up to 0.02 eV in the barrier (at most 8%) and up to 0.13 eV in the binding energy (29% of that one)."], "members": [{"member": "a 21.8° tilt boundary of pentagons and heptagons", "r²SCAN+rVV10": 1.52, "HSE06+rVV10": 1.59, "rev-vdW-DF2": 1.49, "RPBE": 0.94}, {"member": "no defect", "note": "The finer k-mesh moved r²SCAN+rVV10's binding energy from 0.74 to 0.94 eV, so it probably depends on the cell's size too.", "r²SCAN+rVV10": 0.94, "HSE06+rVV10": 0.94, "rev-vdW-DF2": 0.94, "RPBE": 0.37}, {"member": "a single C vacancy", "r²SCAN+rVV10": 2.61, "HSE06+rVV10": 2.68, "rev-vdW-DF2": 2.71, "RPBE": 2.18}, {"member": "a single C vacancy whose 3 rim atoms are replaced by N", "r²SCAN+rVV10": 3.96, "HSE06+rVV10": 3.94, "rev-vdW-DF2": 3.77, "RPBE": 3.02}, {"member": "a divacancy", "r²SCAN+rVV10": 2.47, "HSE06+rVV10": 2.49, "rev-vdW-DF2": 1.72, "RPBE": 0.71}, {"member": "a divacancy rebuilt as three pentagons and three heptagons", "r²SCAN+rVV10": 2.29, "HSE06+rVV10": 2.45, "rev-vdW-DF2": 2.19, "RPBE": 1.63}, {"member": "a divacancy whose 4 rim atoms are replaced by N", "r²SCAN+rVV10": 4.07, "HSE06+rVV10": 3.9, "rev-vdW-DF2": 3.74, "RPBE": 2.89}, {"member": "a divacancy whose 4 rim atoms are replaced by N and O in turn", "r²SCAN+rVV10": 2.62, "HSE06+rVV10": 2.51, "rev-vdW-DF2": 2.42, "RPBE": 1.63}, {"member": "a divacancy whose 4 rim atoms are replaced by O", "r²SCAN+rVV10": 1.3, "HSE06+rVV10": 1.21, "rev-vdW-DF2": 1.17, "RPBE": 0.38}, {"member": "a divacancy whose 4 rim atoms each carry one H", "r²SCAN+rVV10": 1.09, "HSE06+rVV10": 1.11, "rev-vdW-DF2": 1.03, "RPBE": 0.38}, {"member": "a trivacancy", "r²SCAN+rVV10": 3.35, "HSE06+rVV10": 3.59, "rev-vdW-DF2": 2.31, "RPBE": 1.24}, {"member": "a four-atom hole (one C and its three neighbours)", "r²SCAN+rVV10": 2.41, "HSE06+rVV10": 2.54, "rev-vdW-DF2": 2.34, "RPBE": 1.81}, {"member": "a four-atom hole (one C and its three neighbours) whose 6 rim atoms each carry one H", "r²SCAN+rVV10": 1.67, "HSE06+rVV10": 1.73, "rev-vdW-DF2": 1.73, "RPBE": 1.1}, {"member": "a six-atom hole (one ring)", "r²SCAN+rVV10": 5.09, "HSE06+rVV10": 5.35, "rev-vdW-DF2": 5.44, "RPBE": 4.73}, {"member": "a six-atom hole (one ring) whose 6 rim atoms are replaced by N", "r²SCAN+rVV10": 3.96, "HSE06+rVV10": 3.82, "rev-vdW-DF2": 3.91, "RPBE": 3.25}, {"member": "a six-atom hole (one ring) whose 6 rim atoms are replaced by O", "r²SCAN+rVV10": 1.21, "HSE06+rVV10": 1.15, "rev-vdW-DF2": 1.23, "RPBE": 0.49}, {"member": "a six-atom hole (one ring) whose 6 rim atoms each carry one F", "note": "In r²SCAN+rVV10 a minimum with an atom of the sheet out of its place lies 0.44 eV deeper. The finer k-mesh moved r²SCAN+rVV10's barrier from 0.47 to 0.56 eV, so it probably depends on the cell's size too.", "r²SCAN+rVV10": 1.03, "HSE06+rVV10": 0.96, "rev-vdW-DF2": 1.04, "RPBE": 0.46}, {"member": "a six-atom hole (one ring) whose 6 rim atoms each carry one H", "r²SCAN+rVV10": 1.06, "HSE06+rVV10": 1.02, "rev-vdW-DF2": 1.05, "RPBE": 0.52}], "agreement": {"margin": 0.1, "all methods": {"on_each_member's_sign": {"agree": 18, "disagree": 0}, "on_each_pair's_order": {"agree": 123, "disagree": 12, "too_close_to_tell": 18}}, "HSE06+rVV10 against r²SCAN+rVV10": {"on_each_member's_sign": {"agree": 18, "disagree": 0}, "on_each_pair's_order": {"agree": 135, "disagree": 0, "too_close_to_tell": 18}, "mean_difference": 0.0183, "mean_absolute_difference_as_percent_of_the_mean_size": 4.1, "mean_absolute_difference_in_changes_between_members_as_percent_of_their_mean_size": 9.8}, "rev-vdW-DF2 against r²SCAN+rVV10": {"on_each_member's_sign": {"agree": 18, "disagree": 0}, "on_each_pair's_order": {"agree": 136, "disagree": 4, "too_close_to_tell": 13}, "mean_difference": -0.134, "mean_absolute_difference_as_percent_of_the_mean_size": 8.2, "mean_absolute_difference_in_changes_between_members_as_percent_of_their_mean_size": 21.3}, "RPBE against r²SCAN+rVV10": {"on_each_member's_sign": {"agree": 18, "disagree": 0}, "on_each_pair's_order": {"agree": 127, "disagree": 11, "too_close_to_tell": 15}, "mean_difference": -0.829, "mean_absolute_difference_as_percent_of_the_mean_size": 35.0, "mean_absolute_difference_in_changes_between_members_as_percent_of_their_mean_size": 31.3}}}]}